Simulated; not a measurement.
{"formula": "Ca3MgIn2", "space_group": "Cmmm", "property": "electric field gradients and quadrupole couplings", "method": {"name": "r²SCAN", "program": "dft", "known_error": "In our tests on 74 crystals, 83 quadrupole couplings of various elements lay typically 10% from the measured ones, and within 25% four times in five, though small ones can be far off."}, "notes": ["The gradients are for atoms at rest. Vzz is the tensor's principal value of largest size. A coupling is the size of eQVzz/h, for the isotope's tabulated quadrupole moment Q (Stone, IAEA, INDC(NDS)-0833, 2021). A site's number counts its element's sites in the structure's order.", "Spin–orbit coupling is left out, which can move the gradients at and beside In. In our tests it moved some heavy elements' by next to nothing, and Bi's in Bi₂Se₃ by over half."], "caution": "Some of these results are doubtful; see the notes after them.", "values": {"sites": {"Ca1": {"Vzz_1e21_V_per_m2": 0.56, "asymmetry": 0.4, "isotope": "43Ca", "quadrupole_coupling_size_MHz": 0.55, "highest_NQR_line_MHz": 0.116}, "Ca2": {"Vzz_1e21_V_per_m2": -0.28, "asymmetry": 0.11, "isotope": "43Ca", "quadrupole_coupling_size_MHz": 0.275, "highest_NQR_line_MHz": 0.059}, "Mg": {"Vzz_1e21_V_per_m2": -0.44, "asymmetry": 0.2, "isotope": "25Mg", "quadrupole_coupling_size_MHz": 2.12, "highest_NQR_line_MHz": 0.631}, "In": {"Vzz_1e21_V_per_m2": 2.76, "asymmetry": 0.54, "Vzz_axis": "along c", "isotope": "115In", "quadrupole_coupling_size_MHz": 51.5, "highest_NQR_line_MHz": 8.37}}}, "structure": {"cell": {"a": 5.454, "b": 16.427, "c": 3.881}, "sites": [["Ca", "2a", 0, 0, 0], ["Ca", "4i", 0, 0.3272, 0], ["Mg", "2c", 0.5, 0, 0.5], ["In", "4j", 0, 0.159, 0.5]], "relaxed_in": "r²SCAN", "starting_structure": "a calculated one from the Alexandria database"}, "ground_state": {"method": "r²SCAN", "program": "dft", "energy_above_hull_meV_per_atom": 14, "magnetic_order": "none"}, "notes_on_the_results": {"notes": ["At In, a coarser mesh of k-points changes the gradient by 7%.", "By Löwdin's projections, In's p orbital along the axis of Vzz holds 0.79 electrons, and the two across it 0.93 each on average. These counts move charge from anions to cations, so they compare only between sites with like neighbours, and to about 0.03 electron. In our tests an imbalance of under 0.2 electron followed the gradient poorly.", "At Ca1, Ca2 and Mg, a coarser mesh of k-points may change the gradient by up to a quarter, or by 0.04 × 10²¹ V/m² where it is small."]}, "run_times": {"this_property": ["r²SCAN single point with electric field gradients (6 atoms, 2,304 k-points): 12 s on 16 vCPUs (AMD EPYC).", "r²SCAN single point with electric field gradients (6 atoms, 1,080 k-points): 21 s on 4 vCPUs (AMD EPYC).", "r²SCAN single point (6 atoms, 486 k-points): 21 s on 4 vCPUs (AMD EPYC).", "Together these used 6.0 vCPU-minutes."]}}